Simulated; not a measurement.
{"formula": "VCoRuIr", "space_group": "Pmmm", "property": "Mössbauer parameters", "of": {"nucleus": "99Ru"}, "method": {"name": "r²SCAN", "program": "dft", "known_error": "In our tests its isomer shifts missed 11 measured ones by 0.06 mm/s on average, of a range of 1.9."}, "notes": ["The parameters are for atoms at rest. Velocities are for the γ ray of 89.4 keV. The coupling is eQVzz, for the excited level's tabulated quadrupole moment Q of +231 mb (Stone, IAEA, INDC(NDS)-0833, 2021).", "The hyperfine field rests on the calculated magnetic order, leaves out its orbital and dipolar parts, which can be as large, and isn't given as a value. In our tests on two oxides, with parallel spins, it was 0.9 and 2.9 times the measured one.", "The isomer shift is against Ru metal, from the density at the nucleus by a straight line that is fitted to the measured shifts of 11 sites. Four of those are complex ions, which we calculated in salts of our own choice. We haven't compared this nucleus's calculated couplings with measured ones.", "Spin–orbit coupling is left out, which can move the gradients at and beside Ir. In our tests it moved some heavy elements' by next to nothing, and Bi's in Bi₂Se₃ by over half.", "The gradients are those of the magnetic state, whose order, uneven filling of the orbitals or slight distortion can give a site a gradient or an asymmetry that the structure's symmetry forbids.", "The remaining notes are on the crystal's structure and ground state.", "r²SCAN puts the magnetic metals Cr, Fe and Co too low in energy beside many of their compounds, so one that has been made can seem unstable, most of all where that element is among its competing phases.", "r²SCAN can give a metal moments that are too large, or that the real one lacks, and can choose the wrong order."], "values": {"sites": {"Ru": {"isomer_shift_mm_per_s": 0.03, "quadrupole_coupling_mm_per_s": 0.32, "Vzz_1e21_V_per_m2": 4.13, "asymmetry": 0.5, "Vzz_axis": "along a", "contact_hyperfine_field_T": null}}}, "structure": {"cell": {"a": 3.596, "b": 3.762, "c": 3.779}, "sites": [["V", "1a", 0, 0, 0], ["Co", "1g", 0, 0.5, 0.5], ["Ru", "1f", 0.5, 0.5, 0], ["Ir", "1d", 0.5, 0, 0.5]], "relaxed_in": "r²SCAN", "starting_structure": "a calculated one from the Alexandria database"}, "ground_state": {"method": "r²SCAN", "program": "dft", "energy_above_hull_meV_per_atom": 67, "magnetic_order": "antiferromagnetic"}, "notes_on_the_results": {"notes": ["At Ru the calculation gives a contact hyperfine field of zero.", "By Löwdin's projections, Ru's d orbitals hold 7.35 electrons, and dxy + dx²−y² − (dxz + dyz)/2 − dz² is −0.07, with z along the axis of Vzz. These counts move charge from anions to cations, so they compare only between sites with like neighbours, and to about 0.03 electron. A positive imbalance makes Vzz more positive, but uneven p orbitals, which aren't counted, often outweigh it."]}, "run_times": {"this_property": ["r²SCAN single point with electric field gradients, 2 runs (8 atoms, spin-polarised): 45 s (1,728 k-points) and 84 s (3,840 k-points) on 16 vCPUs (AMD EPYC).", "r²SCAN single point (8 atoms, 2,156 k-points, spin-polarised): 58 s on 16 vCPUs (AMD EPYC).", "Together these used 50 vCPU-minutes."]}}